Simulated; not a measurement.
{"formula": "Na6CdCl8", "space_group": "Fm-3m", "property": "dielectric response", "method": {"name": "r²SCAN perturbation theory, at 0 K", "program": "dft", "known_error": "In our tests against measurements, in r²SCAN, electronic permittivities of main-group and closed-shell compounds were typically 4% too high (65 crystals), and static ones under 20 were 4% off (85, mostly measured at room temperature)."}, "notes": ["The indices and the reflectance, at normal incidence, hold well below the gap and above the vibrations, and the polarisability is by Clausius and Mossotti's relation.", "Tensors have x along a and y in the plane of a and b, and a Born tensor is that of the atom at its site's listed position, with a row for each direction of the field. An element's sites are numbered in the structure's order.", "The listed frequencies are harmonic, at Γ and transverse, with each degenerate set given once. Stability away from Γ wasn't calculated.", "The remaining notes are on the crystal's structure and ground state.", "The gap of a halide in r²SCAN is typically 25 to 35% too narrow, by our tests."], "structure": {"cell": {"a": 11.217}, "sites": [["Na", "24d", 0, 0.25, 0.25], ["Cd", "4a", 0, 0, 0], ["Cl", "8c", 0.25, 0.25, 0.25], ["Cl", "24e", 0.2361, 0, 0]], "relaxed_in": "r²SCAN", "starting_structure": "a calculated one from the Materials Project"}, "values": {"static_permittivity": 5.41, "electronic_permittivity": 2.5, "ionic_permittivity": 2.9, "refractive_index": 1.58, "principal_refractive_indices": [1.583, 1.583, 1.583], "birefringence": 0.0, "reflectance_below_the_gap": 0.051, "electronic_polarisability_Å3_per_formula_unit": 28.1, "static_permittivity_tensor": [[5.41, 0, 0], [0, 5.41, 0], [0, 0, 5.41]], "electronic_permittivity_tensor": [[2.5, 0, 0], [0, 2.5, 0], [0, 0, 2.5]], "born_charges_e": [{"site": "Na", "mean": 1.08, "tensor": [[1.08, 0, 0], [0, 1.08, 0.21], [0, 0.21, 1.08]]}, {"site": "Cd", "mean": 2.12}, {"site": "Cl1", "mean": -1.07}, {"site": "Cl2", "mean": -1.08, "tensor": [[-1.21, 0, 0], [0, -1.01, 0], [0, 0, -1.01]]}], "infrared_active_frequencies_cm-1": [72, 126, 171, 179, 192, 213], "permittivity_that_each_adds": [0.0, 0.05, 2.34, 0.47, 0.03, 0.01], "other_optical_frequencies_cm-1": [81, 121, 125, 133, 137, 142, 181, 183, 216, 222], "highest_polar_longitudinal_frequency_cm-1": 253}, "ground_state": {"method": "r²SCAN", "program": "dft", "energy_above_hull_meV_per_atom": 0, "magnetic_order": "none"}, "notes_on_the_results": {"notes": ["Of the 2.90 that the ions add to the mean permittivity, 2.34 comes from the vibration at 171 cm⁻¹ (kinetic energy 53% Na and 41% Cl) and 0.47 from that at 179 cm⁻¹ (54% Na and 45% Cl). The polar vibrations' mean frequency, weighted by what each adds and taken over inverse squares, is 173 cm⁻¹.", "The lowest optical vibration's kinetic energy is 46% Cd, 32% Cl and 22% Na, and the highest one's 100% Na.", "The structure's symmetry forbids piezoelectricity."]}, "run_times": {"this_property": ["r²SCAN DFPT Γ-point phonons, permittivity and Born charges with their ground state (15 atoms, 3×3×3 k-mesh, further k-points of its own for the field's response): 25 s on 16 vCPUs (AMD EPYC)."]}}